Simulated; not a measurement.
{"formula": "MgZn", "space_group": "Pmma", "property": "Bader charges", "method": {"name": "r²SCAN, with Bader's analysis of the density", "program": "our DFT code", "known_error": "In our tests on over 100 crystals, our DFT code's and VASP's mean charges of an element differed by 0.01 e in the median, and by about 0.3 e at most, in perchlorates, where our DFT code's match a calculation with all the electrons."}, "notes": ["A Bader charge is not an oxidation state: in a salt it's usually smaller, and in an alloy it also counts how the atoms share the space.", "Our own script averages the atoms' charges, and gives any maximum of the density on a bond between two like atoms of a non-metal or metalloid to those atoms.", "Electrons between the atoms, as in an electride, count as an atom's unless the density has a maximum there."], "values": {"mean_charges_e": {"Mg": 1.52, "Zn": -1.52}, "mean_basin_volumes_Å3": {"Mg": 6.6, "Zn": 28.0}}, "structure": {"cell": {"a": 4.586, "b": 3.073, "c": 4.908}, "sites": [["Mg", "2e", 0.25, 0, 0.195], ["Zn", "2f", 0.25, 0.5, 0.6755]], "relaxed_in": "r²SCAN", "starting_structure": "a calculated one from the Materials Project"}, "ground_state": {"method": "r²SCAN", "program": "our DFT code", "energy_above_hull_meV_per_atom": 46, "magnetic_order": "none"}, "notes_on_the_results": {"notes": ["The remaining notes are on the crystal's structure and ground state.", "Another structure of this formula, one built by analogy with a form of MgCo, in space group Fd-3m, lies 43 meV per atom below the crystal."]}, "run_times": {"this_property": ["Our DFT code, r²SCAN single point with Bader charges (4 atoms, 3,000 k-points): 56 s on 4 vCPUs (Intel Xeon)."]}}